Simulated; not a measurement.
{"formula": "WTeSe3Br", "space_group": "P-1", "property": "electric field gradients and quadrupole couplings", "method": {"name": "r²SCAN+rVV10", "program": "dft", "known_error": "In our tests on 74 crystals, 83 quadrupole couplings of various elements lay typically 10% from the measured ones, and within 25% four times in five, though small ones can be far off."}, "notes": ["The gradients are for atoms at rest. Vzz is the tensor's principal value of largest size. A coupling is the size of eQVzz/h, for the isotope's tabulated quadrupole moment Q (Stone, IAEA, INDC(NDS)-0833, 2021). A site's number counts its element's sites in the structure's order.", "Spin–orbit coupling is left out, which can move the gradients at and beside W and Te. In our tests it moved some heavy elements' by next to nothing, and Bi's in Bi₂Se₃ by over half.", "We haven't compared a gradient at W with measurement, so the known error doesn't cover it.", "The remaining notes are on the crystal's structure and ground state.", "The gap in r²SCAN+rVV10 is typically 20 to 30% too narrow, by our tests."], "caution": "Some of these results are doubtful; see the notes after them.", "structure": {"cell": {"a": 6.434, "b": 7.44, "c": 7.849, "alpha": 112.16, "beta": 104.05, "gamma": 100.15}, "sites": [["W", "2i", 0.2227, 0, 0.4993], ["Te", "2i", 0.1299, 0.3477, 0.6982], ["Se", "2i", 0.0322, 0.867, 0.6966], ["Se", "2i", 0.3955, 0.9023, 0.2109], ["Se", "2i", 0.4668, 0.7634, 0.5532], ["Br", "2i", 0.2552, 0.3947, 0.0787]], "relaxed_in": "r²SCAN+rVV10", "starting_structure": "a calculated one from the Open Quantum Materials Database"}, "values": {"sites": {"W": {"Vzz_1e21_V_per_m2": -8.65, "asymmetry": 0.94}, "Te": {"Vzz_1e21_V_per_m2": 74.5, "asymmetry": 0.02}, "Se1": {"Vzz_1e21_V_per_m2": 10.5, "asymmetry": 0.07}, "Se2": {"Vzz_1e21_V_per_m2": 36.3, "asymmetry": 0.26}, "Se3": {"Vzz_1e21_V_per_m2": 36.1, "asymmetry": 0.05}, "Br": {"Vzz_1e21_V_per_m2": 32.7, "asymmetry": 0.2, "Vzz_axis": "towards a neighbouring Te", "isotope": "79Br", "quadrupole_coupling_size_MHz": 244, "highest_NQR_line_MHz": 123}}}, "ground_state": {"method": "r²SCAN+rVV10", "program": "dft", "energy_above_hull_meV_per_atom": 44, "magnetic_order": "none"}, "notes_on_the_results": {"notes": ["By Löwdin's projections, Br's p orbital along the axis of Vzz holds 1.60 electrons, and the two across it 1.92 each on average. These counts move charge from anions to cations, so they compare only between sites with like neighbours, and to about 0.03 electron. In our tests such counts followed large changes of a gradient, but not always those of about 10%.", "Where the asymmetry is near 1, Vzz's sign and axis say little."]}, "run_times": {"this_property": ["r²SCAN+rVV10 single point with electric field gradients (12 atoms, 150 k-points): 13 s on 16 vCPUs (Intel Xeon).", "r²SCAN+rVV10 single point (12 atoms, 150 k-points): 20 s on 16 vCPUs (Intel Xeon).", "Together these used 8.8 vCPU-minutes."]}}